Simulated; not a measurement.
{"formula": "BaLaGaO4", "space_group": "P2_12_12_1", "property": "band gap", "method": {"name": "HSE06, without phonons or spin–orbit coupling, but for the values that name the coupling", "program": "dft"}, "structure": {"cell": {"a": 5.913, "b": 7.264, "c": 10.011}, "sites": [["Ba", "4a", 0.0096, 0.0812, 0.4207], ["La", "4a", 0.0146, 0.2469, 0.7997], ["Ga", "4a", 0.0143, 0.5317, 0.4158], ["O", "4a", 0.0016, 0.4007, 0.5746], ["O", "4a", 0.1473, 0.7516, 0.4633], ["O", "4a", 0.2415, 0.4421, 0.3043], ["O", "4a", 0.2457, 0.9879, 0.1808]], "relaxed_in": "r²SCAN", "starting_structure": "a measured one from the Crystallography Open Database"}, "values": {"band_gap_eV": 5.66, "gap_type": "direct", "valence_top_at": "Γ", "conduction_bottom_at": "Γ", "least_direct_gap_eV": 5.66, "band_gap_with_spin_orbit_eV": 5.64}, "ground_state": {"method": "r²SCAN", "program": "dft", "energy_above_hull_meV_per_atom": 0, "band_gap_eV": 4.73, "magnetic_order": "none"}, "notes_on_the_results": {"notes": ["The gap with spin–orbit coupling is HSE06's, less the 0.02 eV that the coupling takes from the gap in r²SCAN on this structure."], "on_the_method": {"known_error": "In our tests on crystals other than halides to which it gave 4 to 6 eV, HSE06 missed 14 measured band gaps by 0.4 eV on average, nearly always too narrow, and 28 edges of absorption by as much, either way."}}, "run_times": {"this_property": ["HSE06 single point with band energies (28 atoms, 18 k-points, bands at 2 k-points): 2.1 min on 16 vCPUs (AMD EPYC).", "r²SCAN+SOC single point with band energies (28 atoms, 24 k-points, with a search for the band edges): 16 min on 16 vCPUs (AMD EPYC).", "Together these used 4.9 vCPU-hours.", "Of these, the runs added for a study of the band edges with spin–orbit coupling used 4.4 vCPU-hours."]}}